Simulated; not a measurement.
{"formula": "AgIn2AsS2", "space_group": "I-4m2", "property": "point defect", "of": {"defect": "Ag vacancy"}, "method": {"name": "HSE06 supercell at one k-point, with the atoms held where r²SCAN+rVV10 left them after a search in PBEsol, and corrected for its size", "program": "VASP 6.6.1, with our DFT code for the band gap and the permittivities, and pydefect 0.10.1 for the correction"}, "notes": ["Charges from +1 to −1 were calculated, in a supercell of 54 atoms whose images lie 12.5 Å apart. There, at one mean-value k-point, away from Γ, VASP relaxed eight defect structures with PBEsol, and then, with r²SCAN+rVV10, the best at each charge that the defect held. A relaxation stops, often at its first step in the second functional, once it is predicted to gain under 4 meV more in the first or 8 meV in the second, and that gain is counted. One that runs out of steps may have up to 50 meV left. The size correction (after Kumagai and Oba) uses a static permittivity of 9.9 to 12.2 by axis, from our DFT code's perturbation theory with r²SCAN. That functional gives this crystal a direct gap of only 0.28 eV, so the permittivity is a rough one, from a coarse k-mesh that avoids the points of high symmetry.", "A shallow level's depth isn't the hybrid's own, since the model takes its mass and permittivity from the study in r²SCAN.", "The remaining notes are on the crystal's structure and ground state.", "r²SCAN+rVV10 puts Cu's and Ag's filled d levels too high, so such a compound's gap is typically 0.6 to 1.1 eV too narrow, and can close."], "caution": "Some of these results are doubtful; see the notes after them.", "structure": {"cell": {"a": 4.153, "c": 17.762}, "sites": [["Ag", "2a", 0, 0, 0], ["In", "4e", 0, 0, 0.3378], ["As", "2c", 0, 0.5, 0.25], ["S", "4f", 0, 0.5, 0.5826]], "relaxed_in": "r²SCAN+rVV10", "starting_structure": "a calculated one, made by putting other elements into a structure from the Materials Project or the Crystallography Open Database and relaxing it with the learned potential PET-OMat"}, "values": {"host_band_gap_eV": 0.8, "stable_charges": [0, -1], "transition_levels": [{"charges": "0/-1", "above_valence_band_eV": 0.06, "below_conduction_band_eV": 0.74, "kind": "shallow acceptor"}]}, "ground_state": {"method": "r²SCAN+rVV10", "program": "our DFT code", "energy_above_hull_meV_per_atom": 54, "magnetic_order": "none"}, "notes_on_the_results": {"notes": ["VASP then ran HSE06 on two of the defect's structures and on the perfect cell, with the atoms held. Those are the states that were stable in r²SCAN or might become so, and the hybrid hasn't tested any other charge. The valence-band top is the perfect cell's highest level, moved by r²SCAN's step from its k-point to the true top, and the gap of 0.8 eV is HSE06's by our DFT code.", "As the Fermi level rises through the gap, the defect's charge goes from 0 to −1. (0/−1) is shallow: no deeper state of its hole was found, and a hydrogen-like model with a calculated band mass of 0.53 free-electron masses binds it by roughly 0.056 eV. No positive state was found to be stable in the gap.", "Counting from the valence-band top, the study from r²SCAN+rVV10's energies, in the same gap, has (0/−1) shallow, about 0.056 eV from the valence-band top by a hydrogen-like model.", "At a charge of −1, its 4 nearest S (at first 2.54 Å away) move about 0.15 Å inwards.", "In HSE06 some of the charge is in a band at a charge of 0, so that state is left out.", "These further numbers aren't settled. A state at a charge of 0 isn't counted, since some of the charge is in a band. If it is counted, then by HSE06's own states, at 0 and −1, (0/−1) lies 0.02 eV above the valence-band top. The energy of so spread a hole depends on the cell. At its one k-point, the perfect crystal's highest filled level lies 0.20 eV below the valence-band top, and the hole gains up to 0.09 eV by exchange with itself."], "on_the_method": {"known_error": "This sort of defect wasn't checked systematically, but donors' levels deeper than 0.1 eV were 0.3 eV from measured ones on average, and anion vacancies' 0.5 eV."}}, "run_times": {"this_property": ["Our DFT code, r²SCAN single point, 2 runs (6 atoms): 6 s (64 k-points) and 10 s (243 k-points) on 4 vCPUs (Intel Xeon).", "Our DFT code, r²SCAN single point with band energies, 3 runs (6 atoms, 144 k-points): from 9 s (bands at 3 k-points) to 32 s (bands at 87 k-points) on 4 vCPUs, summing to 57 s.", "Our DFT code, HSE06 single point, 2 runs (6 atoms, 147 k-points): 35 to 60 s each on 16 vCPUs (AMD EPYC).", "Our DFT code, HSE06 single point with band energies (6 atoms, 147 k-points, bands at 3 k-points): 84 s on 16 vCPUs (AMD EPYC).", "Our DFT code, r²SCAN single point with band energies (6 atoms, 147 k-points, bands at 4 k-points): 7 s on 4 vCPUs (AMD EPYC).", "Our DFT code, r²SCAN DFPT permittivity and Born charges with their ground state (6 atoms, 64 k-points): 3.4 min on 4 vCPUs (AMD EPYC).", "Our DFT code, r²SCAN DFPT Γ-point phonons with their ground state (6 atoms, 64 k-points): 12 min on 4 vCPUs (AMD EPYC).", "pydefect, finite-size charge corrections, 8 runs: 2 to 3 s each on 4 vCPUs (AMD EPYC), summing to 17 s.", "Its runs, timed or not, include those on the perfect crystal, and the semilocal search for the defect's structures."]}}